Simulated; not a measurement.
{"formula": "Y2AuZn5", "space_group": "Cmcm", "property": "Bader charges", "method": {"name": "r²SCAN, with Bader's analysis of the density", "program": "our DFT code", "known_error": "In our tests on over 100 crystals, our DFT code's and VASP's mean charges of an element differed by 0.01 e in the median, and by about 0.3 e at most, in perchlorates, where our DFT code's match a calculation with all the electrons."}, "notes": ["Sites are numbered by element in the order of the structure's list, and are given only where an element's atoms differ by 0.05 e or more.", "A Bader charge is not an oxidation state: in a salt it's usually smaller, and in an alloy it also counts how the atoms share the space.", "Our own script averages the atoms' charges, and gives any maximum of the density on a bond between two like atoms of a non-metal or metalloid to those atoms.", "Electrons between the atoms, as in an electride, count as an atom's unless the density has a maximum there.", "The values leave out spin–orbit coupling."], "values": {"mean_charges_e": {"Y": 1.73, "Au": -1.61, "Zn": -0.37}, "charges_of_unlike_sites_e": {"Y1": 1.78, "Y2": 1.68, "Zn1": -0.09, "Zn2": -0.48, "Zn3": -0.4}, "mean_basin_volumes_Å3": {"Y": 16.2, "Au": 30.4, "Zn": 17.5}}, "structure": {"cell": {"a": 4.203, "b": 16.037, "c": 8.918}, "sites": [["Y", "4a", 0, 0, 0], ["Y", "4c", 0, 0.1956, 0.25], ["Au", "4c", 0, 0.5518, 0.25], ["Zn", "4c", 0, 0.3929, 0.25], ["Zn", "8f", 0, 0.1881, 0.6089], ["Zn", "8f", 0, 0.3477, 0.5199]], "relaxed_in": "r²SCAN", "starting_structure": "a calculated one from the Alexandria database"}, "ground_state": {"method": "r²SCAN", "program": "our DFT code", "energy_above_hull_meV_per_atom": 17, "magnetic_order": "none"}, "run_times": {"this_property": ["Our DFT code, r²SCAN single point with Bader charges (16 atoms, 288 k-points): 13 s on 16 vCPUs (AMD EPYC)."]}}